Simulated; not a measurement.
{"formula": "Sr2AuIn2", "space_group": "Amm2", "property": "optical response and colour of a metal", "method": {"name": "r²SCAN", "program": "dft", "known_error": "In our tests on 21 metals, its reflectance near 633 nm missed the measured one by 4 percentage points in the median, but by 19 to 28 in copper, TiN and AuAl₂, and in an earlier test by 38 in VN."}, "notes": ["The spectrum is that of independent particles, without local fields or spin–orbit coupling. The free electrons' damping isn't calculated, but taken as 0.1 eV. The transitions between bands are smeared by 0.1 eV, and their lifetimes, which would smooth peaks and dips, are left out.", "A reflectance is a flat surface's at normal incidence, and the colour is that of its mirror reflection in daylight. They and ε are means over polarisations. The film is free-standing and has that mean ε, and the sunlight is AM1.5G. The sphere is far smaller than the wavelength, and a value for a range is a mean over photon energy. The dip is the lowest clear local minimum from 390 to 750 nm, and its place is only rough.", "r²SCAN puts the filled d bands of Au too high, so any transitions from them begin too low, in a true metal by some tenths of an eV.", "The lowest plasmon is taken as the first energy at which ε₁ rises through zero with an ε₂ under 2, or under 5 if that zero is sharp. The strongest peak of energy loss can lie far higher. Over 8 eV ε₁ often grazes zero, so the plasmon can be many eV wide, and another zero could have counted. Its energy hasn't been tested against measurement."], "structure": {"cell": {"a": 4.098, "b": 4.814, "c": 15.104}, "sites": [["Sr", "2a", 0, 0, 0], ["Sr", "2a", 0, 0, 0.2481], ["Au", "2b", 0.5, 0, 0.4237], ["In", "2b", 0.5, 0, 0.6188], ["In", "2b", 0.5, 0, 0.8233]], "relaxed_in": "r²SCAN", "starting_structure": "a calculated one from the Alexandria database"}, "values": {"unscreened_plasma_energy_of_free_electrons_eV": 4.34, "least_unscreened_plasma_energy_over_polarisations_eV": 2.96, "polarisation_of_plasmon_and_onset": "along a", "lowest_plasmon_eV": 10.49, "interband_onset_eV": null, "reflectance_percent": {"450 nm": 44, "550 nm": 43, "633 nm": 56, "650 nm": 59}, "permittivity_at_633_nm": {"ε1": -5.5, "ε2": 7.6}, "dip_in_reflectance": {"wavelength_nm": 500, "reflectance_percent": 40}, "interband_ε2": {"0.5 eV": 55, "0.75 eV": 43, "1 eV": 41, "1.25 eV": 21, "1.5 eV": 12, "2 eV": 7.2, "3 eV": 8.5, "5 eV": 4.5}, "plasmonic_quality_−ε1/ε2_at_633_nm": 0.73, "colour_CIELAB": {"L*": 73, "a*": 9, "b*": 2, "C*": 9}, "sunlight_absorbed_by_an_opaque_piece_percent": 37, "daylight_through_a_10_nm_film_percent": 47, "width_of_hyperbolic_range_eV": 0.0, "absorption_of_a_small_sphere_in_water_um2_per_um3": {"400 to 700 nm": 27, "700 to 1350 nm": 6.9}, "mean_interband_ε2_from_800_to_2500_nm": 34}, "ground_state": {"method": "r²SCAN", "program": "dft", "energy_above_hull_meV_per_atom": 78, "magnetic_order": "none"}, "notes_on_the_results": {"notes": ["The free electrons' plasma energy is 4.34 eV (5.2 along a, 4.6 along b and 3.0 along c). The plasmon is given for light polarised along a, where the crystal conducts best. That polarisation's ε₁ first rises through zero at 2.36 eV, but with an ε₂ of 4.0 that is too damped to count as a plasmon. With such a loss a zero counts only if its width is under a fifth of its energy, and this one's width is 0.91 eV. The lowest zero that is sharp, or has little loss, is the plasmon at 10.49 eV.", "Up to 8 eV, the mean ε₂ of the transitions between bands has a local peak of 10 at 2.7 eV. For light polarised along a, the ε₂ of the transitions between bands is already over 1 at 0.3 eV, the lowest energy that is looked at, so no onset is given. A clear window, in which it stays under 1 just above the plasmon, is looked for only where the plasmon lies under 5 eV.", "At 633 nm, by axis, ε is −4.1 + 3.7i along a, −1.0 + 7.0i along b and −11 + 12i along c. Depending on the polarisation, it reflects 59% along a, 40% along b and 69% along c, a contrast of 29 points.", "Between 0.5 and 5 eV, a small sphere of it in water absorbs with its most prominent peak at 2.02 eV, where its cross-section for each volume is 32 μm² per μm³ and ε is −3.4 + 3.7i for the polarisation that absorbs most. By 5 eV that cross-section has risen further, to 107. The sphere's plasmon needs ε₁ near −3.5 and a small ε₂.", "From 2.01 eV to 3.17 eV, ε₁ is negative for one polarisation and positive for another, and that is the widest of several such stretches. But to count as hyperbolic it has to be larger in size than ε₂ in both, and no such range is 0.05 eV wide. Within that stretch it comes nearest at 2.24 eV, where ε is −1.1 + 3.8i along a, 3.1 + 9.2i along b and −7.1 + 10i along c."]}, "run_times": {"this_property": ["r²SCAN single point with independent-particle optics (5 atoms, 378 k-points, 189-point k-mesh for the optics, 85 bands, k·p interpolation between the k-points): 90 s on 4 vCPUs (Intel Xeon)."]}}